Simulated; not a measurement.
{"step": "MoH(Cp)* → Mo(Cp)* + H*", "abbreviations": {"Cp": "cyclopentadienyl, C5H5"}, "face": "β-Mo₂N(001)", "about": "Part of a network of reactions for the thermal atomic layer deposition of Mo2N on itself. The slab was cut from the crystal at rev-vdW-DF2's lattice (a = 4.244, c = 7.987 Å), and is 10.3 Å thick, with its lowest 67% of atoms held and Mo and N outermost. In rev-vdW-DF2 it had the lowest surface energy of 12 endings with the film's own formula, of 8 low-index faces that aren't polar, each in its smallest cell. In rev-vdW-DF2's tests of this slab with Cl, CO and an adatom, a finer k-mesh than the energies' moved an energy of adsorption by up to 0.03 eV (1.3%), a wider cell (where the site was the same) by 0.01 eV (0.4%), and more held layers by 0.01 eV (0.6%), where the percentages are of those energies' mean size. In rev-vdW-DF2 3.5% of the bulk crystal's phonon modes are imaginary, down to 125i cm⁻¹, so it may distort, though this slab didn't. By that functional's static energies this ending would take up more N wherever the film is stable, so a lone fragment here binds to a face that would probably be partly covered. Vibrations are taken on a rigid slab, so by the reduced mass the stretch of a bond to one of its N, other than H's, can be a quarter or more too low. The film is taken to be this form of the crystal, though it may grow in another, or be amorphous.", "method": "Plane-wave PAW DFT in our DFT code. rev-vdW-DF2 made the structures and vibrations, from starts that learned potentials proposed, and r²SCAN+rVV10, optB88-vdW and RPBE are single points on those structures. optB88-vdW is close kin to rev-vdW-DF2, so their agreement shows little, and RPBE has no dispersion, so it binds large fragments too weakly. A star marks what is adsorbed. Each fragment is alone in its cell on a clean face, where a film that grows is crowded and rough. Energies are electronic, with no zero-point energy unless they say so. The slab is Mo72N36, with its lowest 72 atoms held, in a cell of 1.08 nm² by 27.5 Å, with a dipole correction. Its k-mesh is 2×2 shifted for structures and 3×3 shifted for energies, which are extrapolated from a Gaussian smearing of 0.2 eV. Each energy had a search for lower electronic states. rev-vdW-DF2's also tested for a magnet, and the other methods have spin only where it found one. Wavenumbers are with the slab held still, so by the reduced mass the stretch of a bond to one of its atoms is too low, by up to about half where that atom is much the lighter. Reactants and products are each at their lowest found, and apart, from runs that aren't among those timed here. Atoms count as bonded within 1.22 times the sum of their covalent radii plus 0.1 Å, and hollows of different stacking aren't told apart.", "search": "The learned potential PET-MAD began 18 scans and 40 guesses with the bonds half made, and refined the lowest, which it also tried at 24 other places. Another learned potential climbed from 32 copies of the lowest tops. DFT tried 4 of the lowest paths, and a lower one may exist. Moves between sites and conformers are taken to be faster than the step. One calculator jumped between all these structures, which is the likely cause of any warning on its trajectory's energy.", "known_errors": ["Against 15 barriers of small molecules on Ru, Rh, Ir and NiAl, derived from measurements (three are those of functionals that match molecular beams, one of them RPBE), the mean absolute error was 0.41 eV (46% of the mean size) in rev-vdW-DF2, 0.50 (55%) in r²SCAN+rVV10, 0.35 (39%) in optB88-vdW and 0.16 (18%) in RPBE. On average rev-vdW-DF2 put the 7 from the gas 0.56 eV (77%) too low, the 5 splittings on the surface 0.29 eV (31%) too low and the 3 recombinations 0.28 eV (22%) too high. In rev-vdW-DF2, 29 differences between them of over 0.2 eV (0.87 on average) were 58% off, and 86% had the right sign. So rev-vdW-DF2 missed our pass mark (0.2 eV and 25%, with differences under 50% off and 85% right in sign). RPBE met it. Trends between faces are barely tested. No measured case had a halogen, a precursor or a large ligand, or was on Mo or a silicide.", "In all 26 whole reactions that were checked against tabulated enthalpies (of metal halides, carbonyls and RuO₄), all four methods put the way from the gaseous precursor to the film too far uphill, by a mean 1.6 to 1.9 eV a molecule (47% to 57% of the mean size). Their spread doesn't show this error, and how it's shared among the steps is unknown.", "A random 162 steps were searched again on PET-MAD alone, about three times as hard and from another seed. In rev-vdW-DF2 its top was over 0.1 eV lower (about 14% of a typical barrier) in 24, and that much higher in 11. Only 10 of the lower ones were converged saddles that lead to the products, and those were at most 0.5 eV lower.", "As a test of the program alone, VASP made r²SCAN+rVV10 single points on the same structures for 1099 steps of smaller fragments without spin. Its barriers differed from our DFT code's by a mean 0.004 eV (0.6% of their mean size), and by at most 0.03."], "outcome": "The top is a saddle that was converged on DFT's forces, with a negative curvature along its mode. DFT relaxations from its two sides gave the structures before and after it. Those could stop at 0.05 eV/Å, so either may be a shelf and no true minimum.", "top_above_the_reactants_eV": {"rev-vdW-DF2": 0.63, "r²SCAN+rVV10": 0.65, "optB88-vdW": 0.53, "RPBE": 0.36, "range": "0.29 eV, 53% of their mean size (0.12 eV without RPBE)"}, "reaction_energy_eV": {"rev-vdW-DF2": 0.36, "r²SCAN+rVV10": 0.37, "optB88-vdW": 0.29, "RPBE": 0.09, "range": "0.28 eV, 101% of their mean size (0.08 eV without RPBE)", "signs": "agree"}, "rates": {"about": "By transition-state theory, at kT/h over the highest in free energy of the top and the two sides, with no tunnelling, diffusion or count of equivalent paths. Where two fragments meet, a constant is per site, and is to be multiplied by both coverages. The adsorbate's atoms vibrate harmonically on a rigid slab, with imaginary modes and those under 50 cm⁻¹ raised to that, which understates the entropy of what is loosely bound.", "°C": [200, 300, 400], "forward": {"rev-vdW-DF2_zero_point_change_to_the_top_eV": -0.04, "rev-vdW-DF2_prefactor_over_the_top_at_300_°C_per_s": "4.4e+13", "log10_rate_constant_per_s": {"rev-vdW-DF2": [7.3, 8.5, 9.3], "r²SCAN+rVV10": [7.0, 8.2, 9.1], "optB88-vdW": [8.3, 9.3, 10.0], "RPBE": [10.2, 10.8, 11.3], "range": [3.2, 2.6, 2.2], "range_without_RPBE": [1.3, 1.1, 0.9]}}, "backward": {"rev-vdW-DF2_zero_point_change_to_the_top_eV": -0.01, "rev-vdW-DF2_prefactor_over_the_top_at_300_°C_per_s": "7.9e+12", "log10_rate_constant_per_s": {"rev-vdW-DF2": [10.1, 10.6, 11.0], "r²SCAN+rVV10": [9.9, 10.5, 10.9], "optB88-vdW": [10.4, 10.9, 11.2], "RPBE": [10.1, 10.6, 10.9], "range": [0.5, 0.4, 0.3], "range_without_RPBE": [0.5, 0.4, 0.3]}}}, "in_rev-vdW-DF2": {"apart": {"MoH(Cp)*": "Mo to 4 Mo; C to 1 Mo; H to 1 Mo", "Mo(Cp)*": "Mo to 4 Mo and 1 N", "H*": "H to 4 Mo"}, "along_the_path": {"before": {"eV_against_the_top_on_the_structures_mesh": -0.41, "parting_Mo1–H12_Å": 1.88, "bonded": "Mo to 4 Mo and 1 N; H to 1 Mo"}, "top": {"eV_against_the_top_on_the_structures_mesh": 0.0, "parting_Mo1–H12_Å": 2.9, "bonded": "Mo to 4 Mo and 1 N; H to 2 Mo"}, "after": {"eV_against_the_top_on_the_structures_mesh": -0.15, "parting_Mo1–H12_Å": 3.53, "bonded": "Mo to 4 Mo and 1 N; H to 5 Mo"}}, "at_the_top": {"bonds_to_the_slab_Å": {"Mo1–N(s)": [1.97], "Mo1–Mo(s)": [2.65, 2.67, 2.98, 3.07], "H12–Mo(s)": [1.93, 1.96]}, "own_bonds_Å": {"Mo1–C2": 2.35, "Mo1–C4": 2.38, "C2–C4": 1.43, "Mo1–C6": 2.36, "C4–C6": 1.42, "Mo1–C8": 2.32, "C6–C8": 1.43, "Mo1–C10": 2.32, "C2–C10": 1.43, "C8–C10": 1.43}, "bader_charge_e": -0.1, "bader_charges_e": {"Mo1": 0.69, "C2": -0.13, "C4": -0.13, "C6": -0.13, "C8": -0.15, "C10": -0.14}, "work_function_eV": {"clean": 4.15, "with_it": 3.88}, "d_band_centre_of_the_bonded_atoms_when_clean_eV": -0.3, "largest_move_of_a_slab_atom_Å": 0.36, "wavenumbers_cm-1": "326i 32 36 44 121 137 191 320 335 364 578 583 771 778 784 813 820 855 865 910 991 994 1037 1044 1051 1105 1242 1337 1353 1406 1411 3137 3138 3150 3154 3161", "structure_Å": "Mo1 0.00 0.00 1.57; C2 -0.13 1.10 3.65; H3 0.23 2.12 3.75; C4 0.63 -0.08 3.86; H5 1.68 -0.12 4.14; C6 -0.20 -1.20 3.59; H7 0.10 -2.25 3.64; C8 -1.49 -0.72 3.20; H9 -2.36 -1.33 2.98; C10 -1.44 0.72 3.24; H11 -2.27 1.39 3.04; H12 2.77 0.05 0.73; Mo(s) 1.90 -1.41 -0.24; Mo(s) -1.15 1.55 -0.28; N(s) 0.38 0.04 -0.36; Mo(s) 1.97 1.52 -0.22; Mo(s) -1.25 -1.53 -0.21"}}, "run_times": ["a search for a fragment's poses with the learned potential PET-MAD (120 atoms): 937 s on 16 vCPUs (Intel Xeon).", "a search for a step's saddles with the learned potential PET-MAD (120 atoms): 712 s on 16 vCPUs (AMD EPYC).", "rev-vdW-DF2 search for a saddle and its ends in our DFT code, with the learned potential PET-MAD choosing the steps, 2 runs (120 atoms): 1,218 to 2,450 s each on 16 vCPUs (AMD EPYC, Intel Xeon).", "rev-vdW-DF2 relaxation of a slab in our DFT code (108 atoms): 56 s on 16 vCPUs (AMD EPYC).", "rev-vdW-DF2 single point on a slab in our DFT code, with a search for lower electronic states, 3 runs (108 to 120 atoms): 31 to 1,673 s each on 16 vCPUs (AMD EPYC, Intel Xeon).", "r²SCAN+rVV10 single point on a slab in our DFT code, with a search for lower electronic states, 2 runs (108 to 120 atoms): 227 to 314 s each on 16 vCPUs (AMD EPYC).", "optB88-vdW single point on a slab in our DFT code, with a search for lower electronic states, 2 runs (108 to 120 atoms): 93 to 95 s each on 16 vCPUs (AMD EPYC, Intel Xeon).", "RPBE single point on a slab in our DFT code, with a search for lower electronic states, 2 runs (108 to 120 atoms): 63 to 122 s each on 16 vCPUs (AMD EPYC, Intel Xeon).", "searches for saddles and their ends with a learned potential, and not DFT (120 atoms): 37 s on one shared H100.", "rev-vdW-DF2 force constants of an adsorbate by finite differences in our DFT code, 2 runs (120 atoms): 762 to 3,285 s each on 16 vCPUs (AMD EPYC, Intel Xeon)."]}